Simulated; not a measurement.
{"formula": "InTi2Cl8", "space_group": "C2/m", "property": "refractive index and optical absorption", "method": {"name": "r²SCAN+U+rVV10 by independent particles, moved to HSE06's gap, without excitons, local fields, phonons or spin–orbit coupling", "program": "dft", "known_error": "We have no test on magnets, and in our tests on 54 other crystals with direct gaps over 1.2 eV, it missed the refractive index measured below the gap by 3% on average."}, "notes": ["In a magnet one shift for all transitions is crude, and those within an ion's own shell, which colour many such crystals, are missing. Local fields would lower the index and the absorption most for light polarised perpendicular to its chains.", "Spin–orbit coupling, which is left out, may change the gap and this spectrum.", "HSE06 can hold up moments and open a false gap in a compound that is really a metal, as many with one d electron or a mixed valence are.", "The onsets share the error of HSE06's gap. In our tests on 44 magnetic insulators of 3d metals, HSE06 missed the measured gap, mostly an edge of absorption, by 0.7 eV on average, and was usually too wide.", "The remaining notes are on the crystal's structure and ground state.", "In our tests on five chlorides and bromides, the gap in r²SCAN with a U was up to 1.5 eV too narrow.", "r²SCAN+U+rVV10 can choose the wrong magnetic order, or give one to a crystal that really has none.", "A U can give moments to a compound with one d electron that really has none, as it does the metal SrVO₃, and VO₂, whose ions really pair."], "caution": "Some of these results are doubtful; see the notes after them.", "values": {"refractive_index_at_long_wavelengths": 3.57, "electronic_permittivity": 18.0, "refractive_index_at_589_nm": 1.94, "refractive_index_at_589_nm_by_polarisation": {"at 31° from a": 1.72, "nearly perpendicular to the ac plane": 2.01, "at 46° from c": 2.09}, "birefringence_at_long_wavelengths": 4.908, "birefringence_at_589_nm": 0.368, "abbe_number": null, "onset_of_direct_absorption_at_1_per_μm_eV": 0.3, "onset_above_band_gap_eV": 0.0, "onset_of_direct_absorption_at_10_per_μm_eV": 0.33, "direct_absorption_at_589_nm_per_μm": 2.5, "efficiency_of_an_ideal_solar_cell_0.5_μm_thick_by_direct_absorption_percent": 0.9}, "structure": {"cell": {"a": 12.676, "b": 6.874, "c": 7.859, "beta": 105.18}, "sites": [["In", "2a", 0, 0, 0], ["Ti", "4i", 0.2116, 0, 0.6884], ["Cl", "4i", 0.1639, 0, 0.3928], ["Cl", "4i", 0.3903, 0, 0.8089], ["Cl", "8j", 0.1317, 0.2451, 0.7933]], "relaxed_in": "r²SCAN+U+rVV10 (U = 1.4 eV on Ti)", "starting_structure": "a calculated one from the Alexandria database"}, "ground_state": {"method": "r²SCAN+U+rVV10", "program": "dft", "energy_above_hull_meV_per_atom": 181, "magnetic_order": "antiferromagnetic", "kind_of_order_is_decided_in_this_method": false}, "notes_on_the_results": {"notes": ["Every transition is moved up by 0.07 eV, which makes the least direct gap 0.30 eV, as in HSE06. That is also its band gap.", "The transition across r²SCAN+U+rVV10's least direct gap is weak: its Kane energy 2|p|²/m is 0.12 eV, as a mean over polarisations. No transition at that point up to 3.0 eV higher has a mean Kane energy of 1 eV. But absorption is strong just above that gap, so the transition across the least direct gap doesn't describe the edge.", "Some polarisation reaches 1 per μm at 0.30 eV, and each has done so by 2.08 eV. But they don't all reach it at once until 3.30 eV.", "Up to 7 eV, the mean ε₂, smoothed by 0.1 eV, has 6 peaks, of which the lowest in energy and the most prominent are 30 at 0.4 eV, 2.8 at 4.1 eV, 5.5 at 5.4 eV and 5.1 at 6.4 eV.", "Light of 589 nm lies above the direct gap, so the index there is the real part of a complex one, which we haven't tested and which can change fast with the wavelength. The mean index rises by 0.1239 from 656 to 486 nm, for an Abbe number of 7.5, which doesn't count, since the crystal absorbs at or near those wavelengths.", "The mean indices, the absorption, its onsets and the efficiency are from n and k averaged over the three principal polarisations, whose permittivities are the eigenvalues of the complex tensor. The electronic permittivity is the mean of those eigenvalues in the static limit, and so needn't be the mean index squared. At 589 nm the three polarisations have indices of 1.73, 2.01 and 2.09, and coefficients 4πk/λ of 0.64, 1.5 and 5.5 per μm. The onsets that are given for single polarisations are for linear ones, which needn't be these. Where the polarisations differ much, a real film or powder can be far from their mean, depending on its grains' size and orientation.", "Sunlight (AM1.5G) offers 69.0 mA/cm² above the band gap of 0.30 eV, of which a film 500 nm thick on a mirror, with no reflection at its front, absorbs 18.6. With only the radiative loss of a perfect absorber with that gap, a film's efficiency would be 0.9%.", "At photon energies where a polarisation has a negative ε₁ and an ε₂ under 0.05, it reflects light and hardly absorbs it, so its k counts as zero in the absorption, the onsets and the efficiency. That holds for a uniform film, and for these smeared lines, which have no far tails. Lines with tails could absorb much of that light, and so could a film of very fine grains, unless all three ε₁ are negative. Counting that k would raise the efficiency from 0.9 to 2.7%.", "Where absorption is strong near so narrow a direct gap, a small error in that gap changes the index greatly, even at long wavelengths. So the index, the permittivity and any birefringence may be far off.", "The remaining notes are on the crystal's structure and ground state.", "The magnetic order is undecided, since the lowest states are too close to rank with confidence.", "The gap depends on the order: in r²SCAN+U+rVV10 and on the same k-points, another state, with a net moment of 1.0 μB per formula unit, has no gap."]}, "run_times": {"this_property": ["HSE06 single point with band energies, 3 runs (22 atoms, 12 k-points, bands at 7 k-points, spin-polarised): 64 to 98 s each on 32 vCPUs (Intel Xeon), summing to 4.0 min.", "PBEsol+U single point, 2 runs (22 atoms, 6 k-points, spin-polarised): 16 to 17 s each on 4 vCPUs (Intel Xeon).", "PBEsol+U search for the lowest filling of the orbitals (22 atoms, 6 k-points, spin-polarised, light settings): 2.2 min on 4 vCPUs (Intel Xeon).", "r²SCAN+U+rVV10 single point with independent-particle optics (22 atoms, 192 k-points, 229 bands, k·p interpolation between the k-points, spin-polarised): 3.6 min on 16 vCPUs (AMD EPYC).", "r²SCAN+U+rVV10 single point with independent-particle optics (22 atoms, 192 k-points, 1 k-point for the optics, 49 empty bands, spin-polarised): 3.0 min on 16 vCPUs (Intel Xeon).", "Together these used 4.1 vCPU-hours."]}}